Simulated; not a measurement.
{"formula": "CsRbFe2I8", "space_group": "C2/m", "property": "relaxed structure and formation energy", "method": {"name": "r²SCAN+U+rVV10 (U = 2.5 eV on Fe)", "program": "dft", "known_error": "On oxides and halides with a U in our tests, it missed measured formation enthalpies by 0.03 eV per atom and volumes by 2% on average. Its competing phases and elements may have used any of our builds. Put on one zero, their energies agreed within 0.13 meV per atom in nine of ten, but about one magnetic run in fifty ended in another state."}, "notes": ["A learned potential took the relaxation's first steps, and DFT finished it. No distortion of lower symmetry was looked for, except any that an order of spins or orbitals brings, so the crystal may be unstable against one.", "The values with spin–orbit coupling rest on a further run, with no atom moved and the spins started along c. All the others leave it out.", "The hull is built from a list of measured and predicted phases of these elements, in the same method. Most of those were relaxed by a learned potential and then loosely by DFT, which in a few left the potential's cell as it was.", "The energies of the metals with a U, and of O₂, F₂ and Cl₂, each have a shift that is fitted to measured formation enthalpies.", "A label such as I1 counts that element's sites, in the structure's order.", "The formation energy is relative to bcc Cs, bcc Rb, Fe's fitted energy and solid I₂.", "Our list of phases has no other structure of this formula, so none was compared.", "Its gap is called direct or indirect in the zone of the magnetic cell, which is twice as large as the crystal's primitive cell and folds its bands.", "In our tests on five chlorides and bromides, the gap in r²SCAN with a U was up to 1.5 eV too narrow.", "With spin–orbit coupling a gap in r²SCAN+U+rVV10 is usually too narrow, so it needn't be nearer the real one than the gap without.", "r²SCAN+U+rVV10 can choose the wrong magnetic order, or give one to a crystal that really has none."], "caution": "Some of these results are doubtful; see the notes after them.", "values": {"formation_energy_eV_per_atom": -0.761, "energy_above_hull_meV_per_atom": 66, "band_gap_eV": 1.4, "gap_is_direct": false, "least_direct_gap_eV": 1.48, "density_g_per_cm3": 4.08, "volume_Å3_per_atom": 45.6, "magnetic_order": "antiferromagnetic", "kind_of_order_is_decided_in_this_method": true, "net_moment_μB_per_formula_unit": 0.0, "formation_energy_with_spin_orbit_eV_per_atom": -0.751, "band_gap_with_spin_orbit_eV": 1.29, "dimensions_of_bonding": 3, "is_polar": false, "nearest_neighbours_Å": {"Fe–I": 2.55, "Rb–I": 3.73, "Cs–I": 3.8}, "neighbours": {"Cs": "12 I (6 at 3.80 to 3.81 and 6 at 4.69 to 4.73 Å) [distorted CsI₁₂ icosahedron]", "Rb": "10 I (4 at 3.73, 2 at 4.39 and 4 at 4.51 Å) [4 more I at 5.25 Å]", "Fe": "4 I (1 at 2.55, 1 at 2.56 and 2 at 2.57 Å) [FeI₄ tetrahedron, angles 103 to 114°]", "I1": "1 Fe at 2.55 Å and 1 Cs at 3.81 Å", "I2": "1 Fe at 2.56 Å, 1 Rb at 4.39 Å and 3 Cs (2 at 4.69 and 1 at 4.73 Å)", "I3": "1 Fe at 2.57 Å, 1 Rb at 3.73 Å and 1 Cs at 3.80 Å"}, "lowest_mixture_of_other_formulas": [{"formula": "CsFeI3", "space_group": "P6_3/mmc", "share_of_atoms": 0.417, "formation_energy_eV_per_atom": -1.002, "structure_is_by_analogy": true}, {"formula": "RbI3", "space_group": "Pnma", "share_of_atoms": 0.333, "formation_energy_eV_per_atom": -0.905, "structure_is_from": "the Materials Project"}, {"formula": "FeI2", "space_group": "C2/m", "share_of_atoms": 0.25, "formation_energy_eV_per_atom": -0.431, "structure_is_from": "the Materials Project"}], "energy_above_that_mixture_meV_per_atom": 66}, "structure": {"cell": {"a": 14.133, "b": 8.015, "c": 11.746, "beta": 124.66}, "sites": [["Cs", "2a", 0, 0, 0], ["Rb", "2d", 0, 0.5, 0.5], ["Fe", "4i", 0.2311, 0, 0.7922], ["I", "4i", 0.0158, 0, 0.6866], ["I", "4i", 0.359, 0, 0.0568], ["I", "8j", 0.2296, 0.2499, 0.3117]], "relaxed_in": "r²SCAN+U+rVV10 (U = 2.5 eV on Fe)", "before_relaxation": {"source": "a calculated one from the Alexandria database", "space_group": "P-3m1", "cell": {"a": 8.502, "c": 11.93}, "sites": [["Cs", "1a", 0, 0, 0], ["Rb", "1b", 0, 0, 0.5], ["Fe", "2d", "1/3", "2/3", 0.1913], ["I", "2d", "1/3", "2/3", 0.9796], ["I", "6i", 0.1695, 0.8305, 0.2648]]}}, "notes_on_the_results": {"notes": ["The crystal's relaxation began in space group P-3m1 with 12 atoms in the primitive cell, and didn't keep that symmetry.", "Occupations of the d shells' natural orbitals, out of 1 for each spin, with U = 2.5 eV on Fe: Fe, majority 1.00 × 5 and minority 0.34 × 2, 0.26, 0.11, 0.10.", "Its band edges weren't searched for again with spin–orbit coupling, so its gap with that may be too wide."]}, "run_times": {"relaxation_and_ground_state": ["The learned potential PET-OMat, first guess at the structure, which DFT may not use (12 atoms): 13 s on 4 vCPUs (AMD EPYC).", "r²SCAN+U+rVV10 single point, 6 runs (12 atoms, spin-polarised): from 22 s to 42 s (both of those: 18 k-points, light settings) on 4 vCPUs (Intel Xeon), summing to 3.1 min.", "r²SCAN+U+rVV10 single point, 16 runs (spin-polarised, light settings): from 8 s (24 atoms, 18 k-points) to 41 s (24 atoms, 24 k-points) on 16 vCPUs, summing to 5.3 min.", "r²SCAN+U+rVV10 relaxation, 6 runs (spin-polarised): from 21 s (12 atoms, 72 k-points, 2 steps) to 5.7 min (24 atoms, 36 k-points, 18 steps) on 16 vCPUs (Intel Xeon), summing to 10 min.", "r²SCAN+U+rVV10 single point (12 atoms, 18 k-points, light settings): 51 s on 4 vCPUs (Intel Xeon).", "r²SCAN+U+rVV10 single point with band energies, 3 runs (24 atoms, spin-polarised): from 41 s (36 k-points, bands at 35 k-points) to 53 s (36 k-points, bands at 31 k-points) on 16 vCPUs, summing to 2.3 min.", "r²SCAN+U+rVV10+SOC single point with band energies (24 atoms, 9 k-points, bands at 8 k-points): 1.8 min on 16 vCPUs (Intel Xeon).", "Together these used 5.6 vCPU-hours."]}}